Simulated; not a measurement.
{"formula": "LaAg4In8", "space_group": "I4/mmm", "property": "optical response and colour of a metal", "method": {"name": "r²SCAN", "program": "dft", "known_error": "In our tests on 21 metals, its reflectance near 633 nm missed the measured one by 4 percentage points in the median, but by 19 to 28 in copper, TiN and AuAl₂, and in an earlier test by 38 in VN."}, "notes": ["The spectrum is that of independent particles, without local fields or spin–orbit coupling. The free electrons' damping isn't calculated, but taken as 0.1 eV. The transitions between bands are smeared by 0.1 eV, and their lifetimes, which would smooth peaks and dips, are left out.", "A reflectance is a flat surface's at normal incidence, and the colour is that of its mirror reflection in daylight. They and ε are means over polarisations. The film is free-standing and has that mean ε, and the sunlight is AM1.5G. The sphere is far smaller than the wavelength, and a value for a range is a mean over photon energy.", "r²SCAN puts the filled d bands of Ag too high, so any transitions from them begin too low, in a true metal by some tenths of an eV. r²SCAN misplaces the f levels of La, so the transitions from or to them are unreliable.", "The lowest plasmon is taken as the first energy at which ε₁ rises through zero with an ε₂ under 2, or under 5 if that zero is sharp. The strongest peak of energy loss can lie far higher. Over 8 eV ε₁ often grazes zero, so the plasmon can be many eV wide, and another zero could have counted. Its energy hasn't been tested against measurement."], "structure": {"cell": {"a": 9.979, "c": 5.942}, "sites": [["La", "2a", 0, 0, 0], ["Ag", "8f", 0.25, 0.25, 0.25], ["In", "8i", 0.3458, 0, 0], ["In", "8j", 0.2849, 0.5, 0]], "relaxed_in": "r²SCAN", "starting_structure": "a calculated one from the Alexandria database"}, "values": {"unscreened_plasma_energy_of_free_electrons_eV": 4.83, "least_unscreened_plasma_energy_over_polarisations_eV": 4.56, "polarisation_of_plasmon_and_onset": "along c", "lowest_plasmon_eV": 10.83, "interband_onset_eV": null, "reflectance_percent": {"450 nm": 72, "550 nm": 72, "633 nm": 73, "650 nm": 73}, "permittivity_at_633_nm": {"ε1": -19, "ε2": 27}, "interband_ε2": {"0.5 eV": 105, "0.75 eV": 77, "1 eV": 69, "1.25 eV": 52, "1.5 eV": 41, "2 eV": 26, "3 eV": 12, "5 eV": 2.6}, "plasmonic_quality_−ε1/ε2_at_633_nm": 0.7, "colour_CIELAB": {"L*": 88, "a*": 0, "b*": 1, "C*": 1}, "sunlight_absorbed_by_an_opaque_piece_percent": 25, "daylight_through_a_10_nm_film_percent": 16, "width_of_hyperbolic_range_eV": 0.0, "absorption_of_a_small_sphere_in_water_um2_per_um3": {"400 to 700 nm": 10, "700 to 1350 nm": 2.6}, "mean_interband_ε2_from_800_to_2500_nm": 66}, "ground_state": {"method": "r²SCAN", "program": "dft", "energy_above_hull_meV_per_atom": 36, "magnetic_order": "none"}, "notes_on_the_results": {"notes": ["The free electrons' plasma energy is 4.83 eV (4.6 across c and 5.3 along c). The plasmon is given for light polarised along c, where the crystal conducts best. With the transitions between bands, the lowest plasmon lies at 10.83 eV, where that polarisation's ε₁ rises through zero and ε₂, with the free electrons' part, is 0.68.", "For light polarised along c, the ε₂ of the transitions between bands is already over 1 at 0.3 eV, the lowest energy that is looked at, so no onset is given. A clear window, in which it stays under 1 just above the plasmon, is looked for only where the plasmon lies under 5 eV.", "The absorption of a small sphere of it in water has no strong, clear peak between 0.5 and 5 eV, but rises to 149 μm² per μm³ by 5 eV. The sphere's plasmon needs ε₁ near −3.5 and a small ε₂."]}, "run_times": {"this_property": ["r²SCAN single point with independent-particle optics (13 atoms, 180 k-points, 90-point k-mesh for the optics, 193 bands, k·p interpolation between the k-points): 2.0 min on 4 vCPUs (AMD EPYC)."]}}